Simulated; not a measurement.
{"formula": "Nb6IrGa", "space_group": "Pm-3", "property": "Bader charges", "method": {"name": "r²SCAN, with Bader's analysis of the density", "program": "our DFT code", "known_error": "In our tests on over 100 crystals, our DFT code's and VASP's mean charges of an element differed by 0.01 e in the median, and by about 0.3 e at most, in perchlorates, where our DFT code's match a calculation with all the electrons."}, "notes": ["A Bader charge is not an oxidation state: in a salt it's usually smaller, and in an alloy it also counts how the atoms share the space.", "Our own script averages the atoms' charges, and gives any maximum of the density on a bond between two like atoms of a non-metal or metalloid to those atoms.", "Electrons between the atoms, as in an electride, count as an atom's unless the density has a maximum there.", "The values leave out spin–orbit coupling."], "values": {"mean_charges_e": {"Nb": 0.52, "Ir": -2.2, "Ga": -0.94}, "mean_basin_volumes_Å3": {"Nb": 15.9, "Ir": 23.4, "Ga": 17.9}}, "structure": {"cell": {"a": 5.152}, "sites": [["Nb", "6f", 0.2455, 0, 0.5], ["Ir", "1a", 0, 0, 0], ["Ga", "1b", 0.5, 0.5, 0.5]], "relaxed_in": "r²SCAN", "starting_structure": "a calculated one, made by putting other elements into a structure from the Materials Project or the Crystallography Open Database and relaxing it with the learned potential PET-OMat"}, "ground_state": {"method": "r²SCAN", "program": "our DFT code", "energy_above_hull_meV_per_atom": 6, "magnetic_order": "none"}, "run_times": {"this_property": ["Our DFT code, r²SCAN single point with Bader charges (8 atoms, 686 k-points): 16 s on 4 vCPUs (AMD EPYC)."]}}